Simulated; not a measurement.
{"formula": "BaSrNiRh", "space_group": "R3m", "property": "relaxed structure and formation energy", "method": {"name": "r²SCAN+rVV10", "program": "dft", "known_error": "On layered crystals in our tests, it missed measured formation enthalpies by 0.08 eV per atom and volumes by 1.9% on average. Its competing phases and elements may have used any of our builds. Put on one zero, their energies agreed within 0.13 meV per atom in nine of ten, but about one magnetic run in fifty ended in another state."}, "notes": ["A learned potential took the relaxation's first steps, and DFT finished it. No distortion of lower symmetry was looked for, except any that an order of spins or orbitals brings, so the crystal may be unstable against one.", "The hull is built from a list of measured and predicted phases of these elements, in the same method. Most of those were relaxed by a learned potential and then loosely by DFT, which in a few left the potential's cell as it was.", "In our tests the cohesive energies of 22 transition metals missed by 0.4 eV per atom on average, and a compound carries its elements' errors in proportion.", "The states at the Fermi level are averaged over about 0.1 eV.", "Our list of phases has no other structure of this formula, so none was compared."], "caution": "Some of these results are doubtful; see the notes after them.", "structure": {"cell": {"a": 4.221, "c": 24.45}, "sites": [["Ba", "3a", 0, 0, 0], ["Sr", "3a", 0, 0, 0.1627], ["Ni", "3a", 0, 0, 0.7513], ["Rh", "3a", 0, 0, 0.4169]], "relaxed_in": "r²SCAN+rVV10", "before_relaxation": {"source": "a calculated one from the Alexandria database", "space_group": "R3m", "cell": {"a": 4.296, "c": 24.898}, "sites": [["Ba", "3a", 0, 0, 0], ["Sr", "3a", 0, 0, 0.161], ["Ni", "3a", 0, 0, 0.7509], ["Rh", "3a", 0, 0, 0.4169]]}}, "values": {"formation_energy_eV_per_atom": -0.144, "energy_above_hull_meV_per_atom": 7, "cohesive_energy_eV_per_atom": 3.87, "band_gap_eV": 0.0, "states_at_fermi_level_per_eV_per_atom": 0.59, "unenhanced_sommerfeld_coefficient_mJ_per_K2_per_mol_of_atoms": 1.38, "density_g_per_cm3": 5.1, "volume_Å3_per_atom": 31.44, "magnetic_order": "ferromagnetic", "kind_of_order_is_decided_in_this_method": false, "net_moment_μB_per_formula_unit": 0.61, "dimensions_of_bonding": 2, "is_polar": true, "nearest_neighbours_Å": {"Ni–Rh": 2.44, "Sr–Ni": 3.1, "Ba–Rh": 3.18}, "neighbours": {"Ba": "3 Rh at 3.18 Å and 3 Ni at 3.20 Å", "Sr": "3 Ni at 3.10 Å and 3 Rh at 3.11 Å", "Ni": "3 Rh at 2.44 Å, 3 Sr at 3.10 Å and 3 Ba at 3.20 Å", "Rh": "3 Ni at 2.44 Å, 3 Sr at 3.11 Å and 3 Ba at 3.18 Å"}, "shortest_distances_of_other_pairs_Å": {"Ba–Sr": 3.98}, "lowest_mixture_of_other_formulas": [{"formula": "Sr2NiRh", "space_group": "R3m", "share_of_atoms": 0.444, "formation_energy_eV_per_atom": -0.148, "structure_is_from": "Alexandria"}, {"formula": "Ba3Rh", "space_group": "C2/m", "share_of_atoms": 0.333, "formation_energy_eV_per_atom": -0.191, "structure_is_by_analogy": true}, {"formula": "Ni", "share_of_atoms": 0.139}, {"formula": "SrRh2", "space_group": "Fd-3m", "share_of_atoms": 0.083, "formation_energy_eV_per_atom": -0.263, "structure_is_from": "the Materials Project"}], "energy_above_that_mixture_meV_per_atom": 7}, "notes_on_the_results": {"notes": ["The strongest bonds, judged by their lengths, form layers, and the shortest contact between those is Ba–Sr at 4.83 Å.", "The formation energy is relative to bcc Ba, fcc Sr (ferromagnetic in r²SCAN+rVV10, unlike the real metal; the moments lower that metal by about 8 meV per Sr atom), ferromagnetic fcc Ni and fcc Rh.", "The magnetic order is undecided, since a rougher run with opposed spins, which are slight within the atomic spheres, ended near or below parallel spins and wasn't followed up. DFT often gives a metal weak moments that the real one lacks, so this one's may not be real."]}, "run_times": {"relaxation_and_ground_state": ["The learned potential PET-OMat, first guess at the structure, which DFT may not use (4 atoms): 9 s on 4 vCPUs (AMD EPYC).", "r²SCAN+rVV10 single point, 6 runs: from 10 s (4 atoms, 432 k-points, light settings) to 44 s (8 atoms, 200 k-points, spin-polarised, light settings) on 4 vCPUs (AMD EPYC), summing to 2.0 min.", "r²SCAN+rVV10 single point, 2 runs (8 atoms, spin-polarised, light settings): 36 s (216 k-points) and 47 s (200 k-points) on 16 vCPUs (AMD EPYC).", "r²SCAN+rVV10 relaxation, 3 runs (4 atoms): from 21 s (338 k-points, spin-polarised, 6 steps) to 52 s (2,048 k-points, spin-polarised, 4 steps) on 16 vCPUs (AMD EPYC), summing to 97 s.", "r²SCAN+rVV10 relaxation (4 atoms, 392 k-points, 6 steps): 25 s on 4 vCPUs (AMD EPYC).", "r²SCAN+rVV10 single point with band energies (4 atoms, 2,048 k-points, bands at 213 k-points, spin-polarised): 34 s on 16 vCPUs (AMD EPYC).", "Together these used 67 vCPU-minutes."]}}